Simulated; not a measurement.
{"formula": "Zr2Ni2In", "space_group": "Cmmm", "property": "plasma frequency and Fermi velocity", "method": {"name": "r²SCAN", "program": "The DFT code and BoltzTraP2 26.3.1", "known_error": "In our tests on 28 metals, its plasma frequencies missed the measured ones by 13% in the median and were mostly too high, most of all in the magnets Fe and FeSn, at 1.7 and 2.6 times the measured."}, "notes": ["BoltzTraP2 interpolated the bands from 1017 irreducible k-points. The sums over the Fermi surface are at 300 K, without spin–orbit coupling. The plasma frequency is Drude's, unscreened. All electrons are taken to have one mean free path λ, which isn't calculated. Correlations that make electrons heavier are left out."], "caution": "The crystal's structure or ground state is in some doubt; see the notes after the results.", "values": {"plasma_frequency_eV": 4.33, "rms_fermi_velocity_1e5_m_per_s": 4.47, "resistivity_times_mean_free_path_1e-16_ohm_m2": 12.5, "lowest_plasma_frequency_eV": 2.98, "highest_plasma_frequency_eV": 5.52, "resistivity_times_mean_free_path_along_best_axis_1e-16_ohm_m2": 8.01, "resistivity_times_mean_free_path_along_worst_axis_1e-16_ohm_m2": 23.0}, "structure": {"cell": {"a": 3.926, "b": 13.517, "c": 3.322}, "sites": [["Zr", "4i", 0, 0.1444, 0], ["Ni", "4j", 0, 0.305, 0.5], ["In", "2c", 0.5, 0, 0.5]], "relaxed_in": "r²SCAN", "starting_structure": "a calculated one from the Alexandria database"}, "ground_state": {"method": "r²SCAN", "program": "dft", "energy_above_hull_meV_per_atom": 33, "magnetic_order": "none"}, "notes_on_the_results": {"notes": ["The plasma frequency is 5.52 eV along c, 4.13 along a and 2.98 along b, with a root mean square of 4.33. On their own k-mesh, these sums have 0.63 states per eV and atom at the Fermi level.", "The resistivity times λ is 8.01 × 10⁻¹⁶ Ω m² along c, 13.8 along a and 23.0 along b, with a harmonic mean of 12.5.", "The remaining notes are on the crystal's structure and ground state.", "The crystal lies 33 meV per atom above another structure of this formula, one from the Materials Project in space group P4/mbm."]}, "run_times": {"this_property": ["r²SCAN single point with band energies, 4 runs (5 atoms, 480 k-points): from 12 s to 21 s (both of those: bands at 320 k-points) on 4 vCPUs, summing to 65 s.", "r²SCAN single point with band energies (5 atoms, 480 k-points, bands at 1,017 k-points): 15 s on 16 vCPUs (Intel Xeon).", "BoltzTraP2, band interpolation and Boltzmann transport, 3 runs (5 atoms, 5 bands): from 4 s (152 irreducible k-points) to 10 s (1,017 irreducible k-points) on 4 vCPUs (Intel Xeon), summing to 19 s.", "Together these used 9.6 vCPU-minutes."]}}